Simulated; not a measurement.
{"formula": "C23H27N3O3S", "space_group": "P1", "property": "band gap", "method": {"name": "HSE06, without phonons or spin–orbit coupling, but for the values that name the coupling", "program": "dft", "known_error": ""}, "notes": ["Coordinates of k are in the reciprocal axes of the conventional cell."], "caution": "The crystal's structure or ground state is in some doubt; see the notes after the results.", "structure": {"cell": {"a": 7.015, "b": 8.934, "c": 9.863, "alpha": 96.57, "beta": 110.44, "gamma": 113.67}, "sites": [["C", "1a", 0, 0, 0], ["C", "1a", 0.0204, 0.1934, 0.8337], ["C", "1a", 0.0756, 0.0277, 0.3796], ["C", "1a", 0.0985, 0.7156, 0.3681], ["C", "1a", 0.1095, 0.5505, 0.3617], ["C", "1a", 0.146, 0.3443, 0.9472], ["C", "1a", 0.173, 0.5422, 0.786], ["C", "1a", 0.2173, 0.5116, 0.9285], ["C", "1a", 0.2503, 0.7052, 0.7735], ["C", "1a", 0.2791, 0.0208, 0.3944], ["C", "1a", 0.2874, 0.8673, 0.3883], ["C", "1a", 0.3395, 0.656, 0.0571], ["C", "1a", 0.3758, 0.8504, 0.904], ["C", "1a", 0.3981, 0.0459, 0.748], ["C", "1a", 0.4149, 0.8202, 0.0469], ["C", "1a", 0.6202, 0.1588, 0.0257], ["C", "1a", 0.7295, 0.5278, 0.9047], ["C", "1a", 0.7587, 0.7201, 0.7468], ["C", "1a", 0.8263, 0.8806, 0.7297], ["C", "1a", 0.887, 0.875, 0.362], ["C", "1a", 0.8979, 0.7231, 0.3563], ["C", "1a", 0.9262, 0.8372, 0.0108], ["C", "1a", 0.9513, 0.0281, 0.8565], ["H", "1a", 0.0765, 0.4352, 0.6833], ["H", "1a", 0.0991, 0.1045, 0.1042], ["H", "1a", 0.0647, 0.4809, 0.2469], ["H", "1a", 0.2084, 0.284, 0.4267], ["H", "1a", 0.217, 0.7226, 0.6623], ["H", "1a", 0.2016, 0.3412, 0.0642], ["H", "1a", 0.2832, 0.5729, 0.4338], ["H", "1a", 0.2252, 0.95, 0.6655], ["H", "1a", 0.4014, 0.1697, 0.7621], ["H", "1a", 0.3731, 0.6357, 0.1678], ["H", "1a", 0.449, 0.8691, 0.4034], ["H", "1a", 0.5216, 0.0499, 0.7028], ["H", "1a", 0.5013, 0.927, 0.1482], ["H", "1a", 0.5359, 0.2075, 0.0798], ["H", "1a", 0.5583, 0.4815, 0.902], ["H", "1a", 0.7367, 0.128, 0.1097], ["H", "1a", 0.6691, 0.6034, 0.6538], ["H", "1a", 0.7249, 0.2582, -0.0104], ["H", "1a", 0.7872, 0.8943, 0.6168], ["H", "1a", 0.7234, 0.443, 0.8131], ["H", "1a", 0.7312, 0.8796, 0.3531], ["H", "1a", 0.8513, 0.5363, 0.0139], ["H", "1a", 0.7493, 0.6073, 0.3432], ["H", "1a", 0.9624, 0.1938, 0.7163], ["H", "1a", 0.9282, 0.1784, 0.3998], ["H", "1a", 0.9593, 0.8095, 0.118], ["H", "1a", 0.9876, 0.4649, 0.3978], ["O", "1a", 0.4805, 0.2674, 0.2935], ["O", "1a", 0.5608, 0.3353, 0.5592], ["O", "1a", 0.7158, 0.1674, 0.4668], ["N", "1a", 0.057, 0.1742, 0.377], ["N", "1a", 0.4557, 0.0115, 0.893], ["N", "1a", 0.8076, 0.6994, 0.8864], ["S", "1a", 0.5289, 0.2131, 0.4301]], "relaxed_in": "r²SCAN+rVV10", "starting_structure": "a measured one from the Crystallography Open Database"}, "values": {"band_gap_eV": 2.06, "gap_type": "direct", "valence_top_at": "zone-boundary point k = (0, 0.5, −0.5)", "conduction_bottom_at": "zone-boundary point k = (0, 0.5, −0.5)", "least_direct_gap_eV": 2.06, "band_gap_with_spin_orbit_eV": 2.06}, "ground_state": {"method": "r²SCAN+rVV10", "program": "dft", "energy_above_hull_meV_per_atom": 168, "band_gap_eV": 1.55, "magnetic_order": "none"}, "notes_on_the_results": {"notes": ["The valence bands are as high at the zone-boundary point k = (0, 0.5, 0), to within 0.01 eV.", "Spin–orbit coupling doesn't change the gap in r²SCAN on this structure, and so is taken not to change HSE06's.", "The remaining notes are on the crystal's structure and ground state.", "The crystal's relaxation moved far from the starting structure.", "Its volume ends 7% smaller than in the measured structure from which it began. The calculation leaves out thermal and zero-point expansion."]}, "run_times": {"this_property": ["HSE06 single point with band energies (57 atoms, 24 k-points, bands at 4 k-points): 42 s on 32 vCPUs (AMD EPYC).", "r²SCAN single point, 2 runs (57 atoms): 14 s (24 k-points) and 37 s (90 k-points) on 16 vCPUs (AMD EPYC).", "r²SCAN single point with band energies, 3 runs (57 atoms, 24 k-points): from 11 s (bands at 15 k-points) to 32 s (bands at 94 k-points) on 16 vCPUs (AMD EPYC), summing to 65 s.", "r²SCAN+SOC single point with band energies (57 atoms, 24 k-points, with a search for the band edges over many further k-points): 88 s on 16 vCPUs (AMD EPYC).", "Together these used 77 vCPU-minutes.", "Of these, the runs added for a study of the band edges with spin–orbit coupling (methods run: r²SCAN, r²SCAN+SOC) used 54 vCPU-minutes.", "A calculation may also rest on runs that weren't added for it."]}}